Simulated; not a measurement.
{"formula": "CsPbCl3", "space_group": "Pm-3m", "property": "a first look at the mean thermal expansion and, from orthorhombic up, each axis's", "method": {"name": "quasi-harmonic phonons in a learned potential, starting from the crystal as relaxed in r²SCAN+rVV10", "program": "the learned potential PET-OMat", "settings": {"potential": "PET-OMat"}, "in_general": "The potential, not DFT, relaxes the crystal, whose phonons are calculated with it pulled and pushed. Grüneisen's relation gives the expansion, at the volume of 0 K. A potential's phonons can change erratically with strain. Which axis expands most is often wrong. The potential gives the forces and stresses. Our own scripts relax the crystal and take its compliance and force constants by finite differences, phonopy interpolates those, and the scripts sum over the modes."}, "caution": "Some of these results are doubtful; see the notes after them.", "structure": {"cell": {"a": 5.627}, "sites": [["Cs", "1a", 0, 0, 0], ["Pb", "1b", 0.5, 0.5, 0.5], ["Cl", "3c", 0, 0.5, 0.5]], "relaxed_in": "r²SCAN+rVV10", "starting_structure": "a calculated one from the Materials Project"}, "values": {"mean_linear_thermal_expansion_at_300_K_by_a_learned_potential_in_10⁻⁶/K": null, "mean_linear_thermal_expansion_from_300_to_1000_K_by_a_learned_potential_in_10⁻⁶/K": null, "mean_Grüneisen_parameter_at_300_K_by_a_learned_potential": null, "thermal_pressure_coefficient_at_300_K_by_a_learned_potential_in_MPa/K": null, "Reuss_bulk_modulus_at_300_K_by_a_learned_potential_in_GPa": null, "heat_capacity_at_constant_pressure_at_300_K_by_a_learned_potential_in_J/(K·mol_of_atoms)": null, "thermal_expansion_along_a_at_300_K_by_a_learned_potential_in_10⁻⁶/K": null, "thermal_expansion_along_b_at_300_K_by_a_learned_potential_in_10⁻⁶/K": null, "thermal_expansion_along_c_at_300_K_by_a_learned_potential_in_10⁻⁶/K": null}, "notes_on_the_results": {"notes": ["Thermal expansion, quasi-harmonic to first order, in the learned potential PET-OMat, which learned PBE: not settled, since on a structure that the potential relaxed and DFT didn't, the crystal's phonons, averaged over its pulls and pushes, have an imaginary mode of 47i cm⁻¹ at q = (0.47, 0.47, 0.47), which has 100% of its kinetic energy on Cl. It may be unstable, or turn so under a slight strain, but a potential can also invent such a mode. Here q is in the reciprocal axes of the conventional cell."]}, "run_times": {"this_calculation": ["The learned potential PET-OMat, relaxation (5 atoms): 9 s on 4 vCPUs (AMD EPYC).", "The learned potential PET-OMat, relaxation, and quasi-harmonic phonons in supercells (5-atom unit cell): 21 s on 4 vCPUs (AMD EPYC).", "Together these used 2.0 vCPU-minutes."]}}